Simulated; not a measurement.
{"property": "how strain changes a hop's barrier", "host": "zinc-blende ZnS", "formula": "ZnS", "defect": "an interstitial O", "symbol": "O_i", "method": "Plane-wave PAW DFT, in a supercell of 256 sites with one k-point away from Γ, Gaussian smearing of 0.01 eV and no symmetry, at 0 K and without vibrations, dispersion or spin–orbit coupling. The starts are the lowest form and the highest saddle of the lowest path for long-range travel that a search with elastic bands had found in r²SCAN, without strain and with an older build. r²SCAN relaxed the atoms to 0.005 eV/Å without strain, and to 0.01 at each strain of the series. The saddle, to twice those forces, came from a minimum-mode search that tested its curvature and order once but not its ends, and was mostly followed by relaxations across that mode and our own Newton steps along it. HSE06 and PBEsol each moved the atoms again, without strain. Each method has its own lattice and elastic constants, and its cutoff's middle is 570 eV in r²SCAN, 510 eV in HSE06 and 510 eV in PBEsol. Each relaxed cell was searched for lower electronic states. A strained one starts from the unstrained structure and magnetic order, so another form may come lower under strain. Dipoles come from the stress less the perfect supercell's, averaged over the defect's own symmetry.", "known_error": "This kind missed its check against measurements. The main methods missed five measured migration volumes, all small, by 93% of their mean size on average. Only one was in a host with a gap, germanium, where r²SCAN has the right sign but over twice the size. No saddle's anisotropy was checked. A migration volume can depend on the supercell's size, mostly in oxides and Ge. In r²SCAN a larger supercell changed 13 of 77 migration volumes by over 10% and 0.5 Å³, with a median of 19% among those. Ten of them were among the 32 in oxides, and two among the five in Ge.", "definitions": "Strain and stress are positive in tension. The conventional cell's a lies along x and its b in the plane of x and y, and tensors are listed as xx, yy, zz, yz, xz and xy. The elastic dipole is minus the formation energy's slope in the strain, with the atoms' chemical potentials fixed. The relaxation volume is that energy's slope in the pressure, where 1 Å³ is 6.24 meV/GPa. It's the crystal's change of volume at a fixed number of sites. An atom's listed neighbours are only its nearest, and may leave out bonds that are over about a tenth longer. The barrier is the saddle's energy over the lowest form's, which needn't lie beside it, and leaves out the defect's formation. The migration dipole is the saddle's less the mean over the lowest form's orientations, and a positive migration volume means that pressure raises the barrier. Under biaxial strain the crystal is a film on the named plane with a free face, and under uniaxial stress a bar along the named direction with free sides, both by linear elasticity. Slopes are for the printed orientation under each equivalent plane or direction. The series takes at each sign the one that lowers the energy most, as if the defect could turn, and does so for the form and the saddle separately, so it gives the easiest copy of this hop, which needn't be enough for long-range travel. The barrier's slopes hold only while a strain splits the lowest form's orientations by less than kT.", "notes": ["This charge needn't be the stable one at a given Fermi level."], "host_crystal": {"space_group": "F-43m", "a_b_c_Å": {"r²SCAN": [5.39, 5.39, 5.39], "HSE06": [5.425, 5.425, 5.425], "PBEsol": [5.356, 5.356, 5.356]}, "volume_per_atom_Å3": {"r²SCAN": 19.58, "HSE06": 19.96, "PBEsol": 19.21}, "bulk_modulus_GPa": {"r²SCAN": 79, "HSE06": 75, "PBEsol": 79}, "elastic_constants_in_r²SCAN_GPa": {"C11": 107, "C12": 64, "C44": 50}, "band_gap_eV": {"r²SCAN": 2.71, "HSE06": 3.28, "PBEsol": 2.09}, "gap_under_pressure_meV_per_GPa": {"r²SCAN": 58.5, "HSE06": 63.2, "PBEsol": 54.6}}, "lowest_form": {"charge": 0, "net_spin_μB": 0, "structure_in_r²SCAN": {"point_group_within_0.04_Å": "m", "in_words": "One O lies between the sites, with 1 S at 1.60 Å and 1 Zn at 1.90 Å. The host's other largest moves are S by 0.47 Å and Zn by 0.42 Å.", "nearest_atoms_Å": ["O 0.00 0.00 0.00", "S 0.57 -1.38 -0.57", "Zn -1.30 0.45 1.30"]}, "Bader_charges_and_volumes_in_r²SCAN": "O -1.27 e and 14.4 Å³; the perfect host's S -0.97 e and 26.1 Å³; the perfect host's Zn +0.97 e and 13.1 Å³", "elastic_dipole_eV": {"r²SCAN": [5.9, 5.2, 5.9, 2.4, -3.0, -2.4], "HSE06": [5.9, 5.1, 5.9, 2.4, -3.0, -2.4], "PBEsol": [5.9, 5.0, 5.9, 2.3, -3.1, -2.3]}, "relaxation_volume_Å3": {"r²SCAN": 11.5, "HSE06": 12.0, "PBEsol": 11.3}}, "saddle": {"charge": 0, "net_spin_μB": 0, "structure_in_r²SCAN": {"point_group_within_0.04_Å": "mm2", "in_words": "One O lies between the sites, with 1 Zn at 1.86 Å and 2 S at 2.09 Å. The host's other largest moves are Zn by 0.48 Å.", "nearest_atoms_Å": ["O 0.00 0.00 0.00", "Zn -1.86 0.00 0.00", "S 0.13 -1.47 -1.47", "S 0.13 1.47 1.47"]}, "Bader_charges_and_volumes_in_r²SCAN": "O -0.82 e and 13.1 Å³", "elastic_dipole_eV": {"r²SCAN": [7.7, 4.8, 4.8, 0.6, 0.0, 0.0], "HSE06": [7.5, 4.5, 4.5, 0.4, 0.0, 0.0], "PBEsol": [7.6, 4.7, 4.7, 0.5, 0.0, 0.0]}, "relaxation_volume_Å3": {"r²SCAN": 11.7, "HSE06": 11.8, "PBEsol": 11.5}}, "hop": {"largest_moves_between_its_ends": "O by (0.0, -1.0, -1.0) Å", "barrier_eV": {"r²SCAN": 1.44, "HSE06": 1.69, "PBEsol": 1.26}, "migration_dipole_eV": {"r²SCAN": [2.0, -0.9, -0.9, 0.6, 0.0, 0.0], "HSE06": [1.9, -1.1, -1.1, 0.4, 0.0, 0.0], "PBEsol": [2.0, -0.9, -0.9, 0.5, 0.0, 0.0]}, "migration_volume_Å3": {"r²SCAN": 0.2, "HSE06": -0.2, "PBEsol": 0.1}, "slopes_of_the_barrier": {"meV_per_%_of_biaxial_strain": {"(0 0 1), (0 1 0)": {"r²SCAN": -22, "HSE06": -21, "PBEsol": -22}, "(1 0 0)": {"r²SCAN": 42, "HSE06": 44, "PBEsol": 42}}, "meV_per_%_of_strain_under_uniaxial_stress": {"[1 1 0], [1 -1 0], [1 0 -1], [1 0 1]": {"r²SCAN": -11, "HSE06": -10, "PBEsol": -11}, "[0 1 1]": {"r²SCAN": 15, "HSE06": 18, "PBEsol": 17}, "[0 1 -1]": {"r²SCAN": 27, "HSE06": 27, "PBEsol": 26}}}, "classical_rates_with_an_assumed_prefactor_of_1e13_per_s": {"at_400_°C": {"log10_of_hops_per_s": {"r²SCAN": 2.2, "HSE06": 0.3, "PBEsol": 3.5}, "factor_at_1_GPa_of_pressure": {"r²SCAN": 0.98, "HSE06": 1.0, "PBEsol": 0.99}, "range_of_the_methods_in_decades": 3.2}}}, "agreement_of_the_methods": "Each of the defect's volumes and slopes has 3 methods. Of the 7 that aren't close to zero, they agree on every sign, and their range is a median 6% of the largest size.", "series_in_r²SCAN": {"hydrostatic_pressure": {"volume_change_%": [-1.5, 0.0, 1.5], "pressure_GPa": [1.22, 0.0, -1.14], "lowest_form": {"change_in_formation_energy_meV": [86, 0, -84], "mean_distance_from_O_to_its_1_nearest_S_Å": [1.601, 1.601, 1.602]}, "saddle": {"change_in_formation_energy_meV": [88, 0, -84], "mean_distance_from_O_to_its_1_nearest_Zn_Å": [1.855, 1.858, 1.86]}, "barrier_eV": [1.445, 1.443, 1.443]}, "biaxial_strain_on_(0 0 1)_unless_another_is_named": {"strain_%": [-2.0, -1.0, 0.0, 1.0, 2.0], "stress_GPa": [-2.03, -0.98, 0.0, 0.92, 1.78], "volume_change_per_unit_strain": 0.8, "lowest_form": {"plane": ["(0 0 1)", "(0 0 1)", null, "(0 1 0)", "(0 1 0)"], "change_in_formation_energy_meV": [76, 39, 0, -58, -118], "mean_distance_from_O_to_its_1_nearest_S_Å": [1.6, 1.6, 1.601, 1.599, 1.598]}, "saddle": {"plane": ["(1 0 0)", "(1 0 0)", null, "(0 0 1)", "(0 0 1)"], "change_in_formation_energy_meV": [10, 4, 0, -69, -140], "mean_distance_from_O_to_its_1_nearest_Zn_Å": [1.857, 1.857, 1.858, 1.859, 1.862]}, "barrier_eV": [1.378, 1.409, 1.443, 1.433, 1.422]}, "uniaxial_stress_along_[1 1 0]_unless_another_is_named": {"strain_%": [-1.0, 0.0, 1.0], "stress_GPa": [-0.99, 0.0, 0.96], "volume_change_per_unit_strain": 0.41, "lowest_form": {"direction": ["[1 1 0]", null, "[1 0 -1]"], "change_in_formation_energy_meV": [-4, 0, -60], "mean_distance_from_O_to_its_1_nearest_S_Å": [1.599, 1.601, 1.598]}, "saddle": {"direction": ["[0 1 -1]", null, "[1 1 0]"], "change_in_formation_energy_meV": [-4, 0, -36], "mean_distance_from_O_to_its_1_nearest_Zn_Å": [1.856, 1.858, 1.858]}, "barrier_eV": [1.443, 1.443, 1.468]}}, "run_times": ["r²SCAN relaxation and search for lower states of the perfect supercell, in the DFT code (256 atoms): 295 s on 32 vCPUs (AMD EPYC).", "r²SCAN relaxation and search for lower states, in the DFT code (257 atoms): 783 s on 32 vCPUs (Intel Xeon).", "r²SCAN relaxations and searches for lower states under strain of the perfect supercell, in the DFT code, 7 runs (256 atoms): 405 to 1,006 s each on 32 vCPUs (AMD EPYC, Intel Xeon).", "r²SCAN relaxations and searches for lower states under strain, in the DFT code (257 atoms): 4,012 s on 32 vCPUs (AMD EPYC 9755).", "r²SCAN saddle search and search for lower states, in the DFT code (257 atoms): 1,189 s on 32 vCPUs (Intel Xeon).", "r²SCAN saddle searches and searches for lower states under strain, in the DFT code (257 atoms): 4,960 s on 32 vCPUs (AMD EPYC 9755).", "HSE06 relaxation and search for lower states of the perfect supercell, in the DFT code (256 atoms): 72 s on one H200.", "HSE06 relaxation and search for lower states, in the DFT code (257 atoms): 2,239 s on 32 vCPUs (Intel Xeon).", "HSE06 saddle search and search for lower states, in the DFT code (257 atoms): 3,626 s on 32 vCPUs (Intel Xeon).", "PBEsol relaxation and search for lower states of the perfect supercell, in the DFT code (256 atoms): 207 s on 32 vCPUs (AMD EPYC).", "PBEsol relaxation and search for lower states, in the DFT code (257 atoms): 160 s on 32 vCPUs (Intel Xeon).", "PBEsol saddle search and search for lower states, in the DFT code (257 atoms): 436 s on 32 vCPUs (Intel Xeon)."]}